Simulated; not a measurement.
{"material": "amorphous Zr₀.₉Hf₀.₁O₂ on Si", "family": "amorphous insulators on silicon, germanium and other cubic channels", "design": {"channel": "Si", "host": "Zr", "guest": "Hf", "share": 0.1, "nitrogen": 0}, "what": "one cell of amorphous Zr₀.₉Hf₀.₁O₂", "formula": "Hf3Zr30O66", "method": "Quenched from the melt with the learned potential PET-MAD, which also gave the vibrations, and relaxed with its cell in r²SCAN (our DFT code). The gap with vibrations is from one snapshot, so its difference from the gap at rest is noisy. A gap is at Γ. It passes over one filled level for every 20 anions, and up to as many empty ones that are spread over fewer than ten atoms. The optical permittivity is from r²SCAN in VASP.", "check_against_measurements": {"summary": "This method failed its check, against internal photoemission from one group on 12 channels and photoemission from seven groups on silicon. Between channels, a change in the insulator's conduction edge over the channel's valence edge was 0.68 eV off (root mean square), where 0.5 was allowed and predicting no change gives 0.70. A change of insulator was 0.69 eV off for electrons, against 0.64, and 0.87 for holes, against 0.92. Without silica, both were about twice as far off as predicting no change. Against internal photoemission, the conduction edges of insulators other than silica lay 0.5 eV too low on silicon, on average, and 0.5 eV too high on germanium. Barriers for holes were 0.7 eV too high on average, and Al₂O₃'s and HfO₂'s on silicon 0.9 to 2.3 eV too high. Nine of the alloy channels weren't compared, SiGe among them. The channel's gap, which the barrier for electrons subtracts, is unchecked, as are the density, the permittivity and the bonds.", "properties": {}}, "caveats": ["By our own rule, a cell is partly crystallised if its cations' strongest Bragg peak is over half a perfect crystal's. Glassy ones have 0.15 to 0.4 of it, and some lie between.", "The hybrid's gaps of these glasses can miss those of real films by about 2 eV either way. Silica's is 9.9 eV against a measured 8.9 (Afanas'ev and Stesmans, 2000)."], "quench_ps": 13.8, "partly_crystallised": false, "density_g_cm3": 5.444, "optical_permittivity_zz": 4.373, "gap_ev": {"r2scan": 4.284, "hse06": 5.358, "dielectric_dependent_pbe0": 5.923, "dielectric_dependent_pbe0_with_vibrations": 5.541}, "cations": {"Hf": {"anions_around": 6.333, "median_bond_angstrom": 2.087}, "Zr": {"anions_around": 6.5, "median_bond_angstrom": 2.135}}, "largest_force_left_ev_angstrom": 0.049, "structure_from_learned_potential": {"lattice_angstrom": [[10.983, 0.0, 0.0], [0.0, 10.983, 0.0], [0.0, 0.0, 10.983]], "sites_fractional": [["O", 0.6569, 0.1673, 0.5824], ["O", 0.3115, 0.6767, 0.0226], ["O", 0.9044, 0.0999, 0.1542], ["Hf", 0.7413, 0.5006, 0.1119], ["Zr", 0.8548, 0.7502, 0.0492], ["O", 0.8224, 0.6606, 0.8845], ["Zr", 0.9573, 0.5152, 0.5224], ["Zr", 0.0073, 0.6719, 0.8117], ["O", 0.1929, 0.1865, 0.7946], ["O", 0.9094, 0.5775, 0.0978], ["Zr", 0.2971, 0.6493, 0.2054], ["O", 0.5688, 0.9451, 0.4832], ["O", 0.8232, 0.8348, 0.703], ["Zr", 0.0278, 0.9799, 0.048], ["O", 0.0595, 0.3569, 0.1067], ["O", 0.6197, 0.4989, 0.2863], ["O", 0.751, 0.1635, 0.3604], ["Zr", 0.4762, 0.9863, 0.6517], ["O", 0.9905, 0.8258, 0.9464], ["O", 0.3764, 0.627, 0.38], ["Zr", 0.084, 0.8151, 0.3024], ["Zr", 0.024, 0.5173, 0.2373], ["O", 0.4126, 0.5642, 0.7893], ["O", 0.2967, 0.6519, 0.616], ["O", 0.4303, 0.1341, 0.5314], ["O", 0.7367, 0.1728, 0.9573], ["O", 0.3446, 0.8812, 0.532], ["O", 0.7755, 0.3289, 0.1745], ["Zr", 0.4389, 0.4597, 0.3558], ["O", 0.2675, 0.8211, 0.2862], ["Zr", 0.7511, 0.4856, 0.8046], ["O", 0.1134, 0.6784, 0.1756], ["Zr", 0.238, 0.3432, 0.1298], ["O", 0.0888, 0.8579, 0.4772], ["Hf", 0.7276, 0.3555, 0.3485], ["Zr", 0.8432, 0.1762, 0.5381], ["Zr", 0.4929, 0.2982, 0.6011], ["O", 0.1179, 0.9927, 0.2204], ["O", 0.2361, 0.2201, 0.2734], ["Zr", 0.9097, 0.8225, 0.548], ["O", 0.641, 0.3445, 0.7466], ["O", 0.8829, 0.0086, 0.4741], ["Zr", 0.0426, 0.1102, 0.7393], ["Zr", 0.3426, 0.2348, 0.8644], ["Zr", 0.571, 0.8585, 0.0963], ["Zr", 0.8251, 0.9959, 0.2886], ["O", 0.644, 0.6192, 0.7331], ["O", 0.3241, 0.3981, 0.9526], ["O", 0.1139, 0.5317, 0.838], ["O", 0.3507, 0.3501, 0.7098], ["O", 0.0377, 0.6957, 0.6339], ["O", 0.7139, 0.6935, 0.1661], ["O", 0.8373, 0.5147, 0.3141], ["O", 0.2117, 0.4799, 0.2606], ["O", 0.8241, 0.3609, 0.5058], ["O", 0.4782, 0.7534, 0.2103], ["Zr", 0.3239, 0.8419, 0.9196], ["Zr", 0.5587, 0.0994, 0.3924], ["O", 0.5528, 0.2921, 0.3832], ["O", 0.0488, 0.1923, 0.5613], ["Zr", 0.2018, 0.824, 0.637], ["O", 0.3085, 0.1825, 0.0479], ["O", 0.4258, 0.957, 0.0521], ["O", 0.2055, 0.9524, 0.0126], ["O", 0.8263, 0.4069, 0.9583], ["O", 0.4061, 0.4832, 0.1589], ["O", 0.575, 0.7101, 0.458], ["O", 0.0318, 0.6345, 0.3869], ["O", 0.859, 0.1564, 0.7211], ["O", 0.9017, 0.5089, 0.7077], ["O", 0.529, 0.4732, 0.5356], ["O", 0.3302, 0.9389, 0.7608], ["O", 0.8306, 0.8189, 0.369], ["O", 0.9323, 0.8674, 0.1767], ["O", 0.5236, 0.8049, 0.6869], ["O", 0.6546, 0.9696, 0.2377], ["O", 0.9949, 0.1223, 0.9312], ["Zr", 0.6804, 0.1596, 0.7904], ["Zr", 0.675, 0.7974, 0.8034], ["O", 0.4827, 0.1614, 0.7681], ["O", 0.0226, 0.3822, 0.3756], ["O", 0.0619, 0.9438, 0.694], ["O", 0.1872, 0.7601, 0.8158], ["Zr", 0.4406, 0.5545, 0.9668], ["O", 0.3349, 0.355, 0.4672], ["Zr", 0.8837, 0.2445, 0.0346], ["Zr", 0.4918, 0.6365, 0.6242], ["Zr", 0.4407, 0.8284, 0.3846], ["Hf", 0.1611, 0.2982, 0.4502], ["O", 0.7236, 0.8647, 0.9826], ["O", 0.6288, 0.9831, 0.7715], ["O", 0.1272, 0.439, 0.5784], ["O", 0.8224, 0.6491, 0.5192], ["Zr", 0.7235, 0.6658, 0.3627], ["O", 0.4227, 0.0125, 0.2991], ["O", 0.5103, 0.7603, 0.9379], ["Zr", 0.2404, 0.5045, 0.715], ["Zr", 0.2902, 0.0432, 0.173], ["O", 0.6187, 0.5168, 0.9791]]}, "structure_after_r2scan": {"lattice_angstrom": [[11.044, -0.093, -0.08], [-0.093, 10.948, -0.129], [-0.08, -0.129, 10.922]], "sites_fractional": [["O", 0.6599, 0.1685, 0.58], ["O", 0.3083, 0.6787, 0.0243], ["O", 0.9098, 0.1009, 0.1563], ["Hf", 0.7357, 0.4976, 0.1101], ["Zr", 0.8528, 0.7492, 0.0516], ["O", 0.8199, 0.661, 0.8851], ["Zr", 0.9561, 0.5215, 0.522], ["Zr", 0.0058, 0.6704, 0.8125], ["O", 0.1946, 0.182, 0.7926], ["O", 0.9031, 0.5771, 0.1013], ["Zr", 0.2941, 0.6465, 0.2066], ["O", 0.5691, 0.9433, 0.4855], ["O", 0.8227, 0.8372, 0.7056], ["Zr", 0.0308, 0.9806, 0.0506], ["O", 0.0543, 0.3569, 0.1013], ["O", 0.62, 0.4941, 0.2807], ["O", 0.7548, 0.1657, 0.3604], ["Zr", 0.4745, 0.9842, 0.6525], ["O", 0.9903, 0.8236, 0.9507], ["O", 0.3807, 0.6207, 0.381], ["Zr", 0.0854, 0.8135, 0.3033], ["Zr", 0.0209, 0.5147, 0.2361], ["O", 0.4137, 0.5656, 0.7883], ["O", 0.2927, 0.6483, 0.6194], ["O", 0.4337, 0.1309, 0.5311], ["O", 0.7381, 0.1679, 0.9588], ["O", 0.3466, 0.8741, 0.5342], ["O", 0.7792, 0.329, 0.1746], ["Zr", 0.4393, 0.453, 0.3521], ["O", 0.2666, 0.8111, 0.2975], ["Zr", 0.7487, 0.4882, 0.8032], ["O", 0.1113, 0.6752, 0.1745], ["Zr", 0.2357, 0.3464, 0.1213], ["O", 0.0906, 0.8593, 0.479], ["Hf", 0.728, 0.3549, 0.3482], ["Zr", 0.8453, 0.1827, 0.5401], ["Zr", 0.4949, 0.2977, 0.6], ["O", 0.1282, 0.9887, 0.2206], ["O", 0.236, 0.222, 0.2603], ["Zr", 0.9128, 0.8298, 0.5522], ["O", 0.638, 0.3449, 0.7445], ["O", 0.885, 0.0133, 0.4763], ["Zr", 0.0403, 0.1093, 0.7416], ["Zr", 0.3453, 0.236, 0.8599], ["Zr", 0.571, 0.8573, 0.0981], ["Zr", 0.8292, 0.997, 0.2905], ["O", 0.6426, 0.6192, 0.7285], ["O", 0.315, 0.4045, 0.9421], ["O", 0.1102, 0.5308, 0.8397], ["O", 0.3512, 0.3475, 0.7048], ["O", 0.0357, 0.6959, 0.6334], ["O", 0.7112, 0.693, 0.1664], ["O", 0.8372, 0.5157, 0.3208], ["O", 0.2084, 0.4785, 0.2573], ["O", 0.8242, 0.3659, 0.5079], ["O", 0.4752, 0.7528, 0.2093], ["Zr", 0.3226, 0.8437, 0.9217], ["Zr", 0.5645, 0.0968, 0.3947], ["O", 0.5533, 0.2884, 0.3793], ["O", 0.0472, 0.1958, 0.5635], ["Zr", 0.2017, 0.8199, 0.6375], ["O", 0.3205, 0.1903, 0.0433], ["O", 0.4294, 0.958, 0.0526], ["O", 0.2074, 0.9608, 0.0085], ["O", 0.8195, 0.4041, 0.9562], ["O", 0.4017, 0.4813, 0.1545], ["O", 0.5777, 0.7105, 0.4581], ["O", 0.0341, 0.6344, 0.387], ["O", 0.8596, 0.1622, 0.7238], ["O", 0.9, 0.5128, 0.7088], ["O", 0.5287, 0.4715, 0.5328], ["O", 0.3295, 0.9366, 0.7619], ["O", 0.8333, 0.8207, 0.3708], ["O", 0.9343, 0.8697, 0.1792], ["O", 0.521, 0.8035, 0.6905], ["O", 0.6571, 0.9686, 0.2419], ["O", 0.997, 0.1208, 0.9329], ["Zr", 0.6818, 0.1613, 0.7903], ["Zr", 0.6757, 0.7991, 0.8027], ["O", 0.4846, 0.1598, 0.7678], ["O", 0.021, 0.3808, 0.3739], ["O", 0.0578, 0.9416, 0.6925], ["O", 0.1842, 0.7597, 0.8173], ["Zr", 0.4395, 0.5604, 0.9669], ["O", 0.3336, 0.3505, 0.4613], ["Zr", 0.8864, 0.2447, 0.0358], ["Zr", 0.488, 0.6366, 0.6198], ["Zr", 0.4419, 0.8266, 0.3848], ["Hf", 0.1567, 0.3031, 0.455], ["O", 0.7229, 0.8632, 0.9858], ["O", 0.631, 0.9843, 0.7688], ["O", 0.1275, 0.4414, 0.58], ["O", 0.8247, 0.6542, 0.521], ["Zr", 0.7245, 0.667, 0.3639], ["O", 0.4236, 0.0111, 0.2994], ["O", 0.5082, 0.7572, 0.9398], ["Zr", 0.2417, 0.5021, 0.7239], ["Zr", 0.2957, 0.053, 0.1704], ["O", 0.6144, 0.515, 0.9765]]}, "run_times": ["r²SCAN and HSE06 on the channel's crystal in our DFT code (8 atoms): 26 s on 16 vCPUs (Intel Xeon).", "melt, quench and vibrations of the glass with PET-MAD, 6 runs (99 atoms): 2,124 to 2,845 s each on 4 vCPUs (AMD EPYC).", "r²SCAN relaxation of the glass in our DFT code, 6 runs (99 atoms): 138 to 307 s each on 16 vCPUs (AMD EPYC).", "levels of the glass in our DFT code, once with HSE06 and twice with dielectric-dependent PBE0, 6 runs (99 atoms): 221 to 571 s each on 16 vCPUs (AMD EPYC, Intel Xeon).", "melt and quench of the insulator on the channel with PET-MAD, 10 runs (215 atoms): 540 to 1,748 s each on 16 vCPUs (AMD EPYC, Intel Xeon).", "r²SCAN relaxation of the stack in our DFT code, 10 runs (215 atoms): 128 to 600 s each on 16 vCPUs (AMD EPYC, Intel Xeon)."]}